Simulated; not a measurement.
{"formula": "Na2YbWO4(PO4)", "space_group": "Ibca", "property": "refractive index and optical absorption", "method": {"name": "r²SCAN by independent particles, moved to HSE06's gap, without excitons, local fields, phonons or spin–orbit coupling", "program": "dft", "known_error": "We have no test on compounds of ytterbium, and in our tests on 54 other crystals with direct gaps over 1.2 eV, it missed the refractive index measured below the gap by 3% on average."}, "notes": ["Spin–orbit coupling, which is left out, splits a partly filled f shell, and may change the gap and this spectrum markedly.", "The onsets share the error of HSE06's gap. We have no test on such magnets, and in our tests on 44 magnetic insulators of 3d metals HSE06 missed the measured gap by 0.7 eV on average.", "Coordinates of k are in the reciprocal axes of the conventional cell.", "The remaining notes are on the crystal's structure and ground state.", "r²SCAN binds trivalent Yb too weakly, by about 0.6 eV for each Yb atom beyond its usual error, and divalent YbCl₂ by 0.4, in our tests against measurement. It also puts Yb's filled 4f levels too high, which narrows the gap of a compound of divalent Yb or closes it.", "Beside the open 4f shell of trivalent Ce, Eu or Yb, the gap in r²SCAN usually opens at the 4f levels, and was 4 to 8 times too narrow in our tests on five oxides.", "With spin–orbit coupling a gap in r²SCAN is usually too narrow, so it needn't be nearer the real one than the gap without.", "r²SCAN can choose the wrong magnetic order, or give one to a crystal that really has none."], "caution": "Some of these results are doubtful; see the notes after them.", "values": {"refractive_index_at_long_wavelengths": 1.62, "electronic_permittivity": 2.61, "refractive_index_at_589_nm": 1.63, "refractive_index_at_589_nm_by_polarisation": {"along a": 1.61, "along b": 1.65, "along c": 1.62}, "birefringence_at_long_wavelengths": 0.038, "birefringence_at_589_nm": 0.04, "abbe_number": 75, "onset_of_direct_absorption_at_1_per_μm_eV": 5.02, "onset_above_band_gap_eV": 0.02, "onset_of_direct_absorption_at_10_per_μm_eV": 9.49, "direct_absorption_at_589_nm_per_μm": 0, "efficiency_of_an_ideal_solar_cell_0.5_μm_thick_by_direct_absorption_percent": 0.0}, "structure": {"cell": {"a": 6.808, "b": 12.021, "c": 17.95}, "sites": [["Na", "16f", 0.0063, 0.0562, 0.1541], ["Yb", "8d", 0.25, 0.3221, 0], ["W", "8e", 0, 0.25, 0.3232], ["P", "8d", 0.25, 0.0689, 0], ["O", "16f", 0.0445, 0.1298, 0.769], ["O", "16f", 0.0737, 0.1488, 0.0075], ["O", "16f", 0.2122, 0.2246, 0.3799], ["O", "16f", 0.2382, 0.0074, 0.5683]], "relaxed_in": "r²SCAN", "starting_structure": "a calculated one from the Materials Project"}, "ground_state": {"method": "r²SCAN", "program": "dft", "energy_above_hull_meV_per_atom": 17, "magnetic_order": "ferromagnetic", "kind_of_order_is_decided_in_this_method": false}, "notes_on_the_results": {"notes": ["The shift to HSE06's gap, of 3.97 eV, is probably set by d or f levels. It would then be false for the other transitions, and this spectrum far from the real one.", "Every transition is moved up by 3.97 eV, which makes the least direct gap 5.00 eV, as in HSE06. That is also its band gap.", "The transition across r²SCAN's least direct gap, at the zone-boundary point k = (0, 0, 1), is forbidden or nearly so: its Kane energy 2|p|²/m is under 0.01 eV. No transition at that point up to 3.0 eV higher has a mean Kane energy of 1 eV.", "Some polarisation reaches 1 per μm at 5.00 eV, but from 5.29 to 5.45 eV none does, and only at 5.50 eV do they all. By axis, it is first reached at 5.09 eV along a, 5.00 eV along b and 5.50 eV along c. In between, the strongest absorption falls back to 0.00 per μm, at 5.38 eV.", "Up to 12 eV, the mean ε₂, smoothed by 0.1 eV, has peaks of 0.34 at 5.7 eV, 3.8 at 10.1 eV and 2.6 at 11.7 eV.", "The shift exceeds the gap that it corrects, so the strength of the absorption near the edge is uncertain. Where that absorption is strong, the index is uncertain too, even at long wavelengths. In a magnet one shift for all transitions is crude, and those within an ion's own shell, which colour many such crystals, are missing. If p, d or f levels of W form a band edge, spin–orbit coupling mixes them, which can brighten a weak or forbidden transition, though not one that parity forbids, and can shrink the spread between polarisations. r²SCAN misplaces the f levels of Yb, so the transitions from or to them are unreliable.", "A weaker band lies below the main absorption, and the onset at 1 per μm may be either's.", "The remaining notes are on the crystal's structure and ground state.", "The magnetic order is undecided, since the lowest states are too close to rank with confidence.", "The gap depends on the order: in r²SCAN and on the same k-points, another state, with opposed spins and no net moment, has a gap that is 0.06 eV wider.", "The ground state's band edges weren't searched for again with spin–orbit coupling, so its gap with that may be too wide."]}, "run_times": {"this_property": ["HSE06 single point with band energies (52 atoms, 12 k-points, bands at 4 k-points, spin-polarised): 22 min on 32 vCPUs (Intel Xeon).", "r²SCAN single point with independent-particle optics, 2 runs (52 atoms, 72 k-points, spin-polarised): 7.7 min (1 k-point for the optics, 106 empty bands) and 59 min (196 empty bands, k·p interpolation between the k-points) on 16 vCPUs (Intel Xeon).", "Together these used 29 vCPU-hours."]}}